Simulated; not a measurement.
{"formula": "PbErCuS3", "space_group": "Cmcm", "property": "effective masses", "method": {"name": "r²SCAN without spin–orbit coupling or phonons, as the bare bands' conductivity masses, averaged over each edge's carriers at 300 K", "program": "Our DFT code and BoltzTraP2 26.3.1", "known_error": "Without spin–orbit coupling, masses in compounds of Tl, Pb, Bi, Po or At can be far off, and in our tests on two lead chalcogenides were about four times the measured ones or more."}, "notes": ["A carrier's mass is the harmonic mean over directions.", "The distance to the next band is the least at one k-point, among the states within 0.1 eV of the edge.", "Spin–orbit coupling on its heavy atoms can change the masses markedly.", "Real 4f levels, which are left out, can lie within the gap, and then take the place of a band edge.", "Coordinates of k are in the reciprocal axes of the conventional cell.", "The remaining notes are on the crystal's structure and ground state.", "Er is calculated as trivalent, with its 4f electrons held in the core, so their moment and levels are left out. Its PAW file is pslibrary's, regenerated with an added f projector that was set by agreement with VASP.", "r²SCAN puts Cu's and Ag's filled d levels too high, so such a compound's gap is typically 0.6 to 1.1 eV too narrow, and can close.", "With spin–orbit coupling a gap in r²SCAN is usually too narrow, so it needn't be nearer the real one than the gap without.", "The ground state's values with spin–orbit coupling are our DFT code's without it, plus the changes that VASP finds in r²SCAN, since our DFT code can't add it with our PAW files that hold 4f electrons in the core."], "caution": "The crystal's structure or ground state is in some doubt; see the notes after the results.", "structure": {"cell": {"a": 3.891, "b": 12.992, "c": 10.126}, "sites": [["Pb", "4c", 0, 0.2474, 0.25], ["Er", "4a", 0, 0, 0], ["Cu", "4c", 0, 0.5301, 0.25], ["S", "4c", 0, 0.9249, 0.25], ["S", "8f", 0, 0.364, 0.5669]], "relaxed_in": "r²SCAN", "starting_structure": "a calculated one from the Materials Project"}, "values": {"electron_mass_mₑ": 0.63, "electron_masses_by_direction_mₑ": {"along a": 0.45, "along b": 0.59, "along c": 1.2}, "electron_density_of_states_mass_mₑ": 2.0, "effective_density_of_conduction_states_at_300_K_per_cm3": 7.2e+19, "conduction_bottom_at": "near k = (0.37, 1, 0)", "distance_to_the_next_conduction_band_eV": 0.28, "hole_mass_mₑ": 1.8, "hole_masses_by_direction_mₑ": {"along a": 1.1, "along b": 2.0, "along c": 3.6}, "hole_density_of_states_mass_mₑ": 3.5, "effective_density_of_valence_states_at_300_K_per_cm3": 1.6e+20, "valence_top_at": "Γ", "distance_to_the_next_valence_band_eV": 0.0}, "ground_state": {"method": "r²SCAN", "program": "our DFT code", "energy_above_hull_meV_per_atom": 0, "magnetic_order_without_4f_moments": "none"}, "notes_on_the_results": {"notes": ["The remaining notes are on the crystal's structure and ground state.", "The crystal's relaxation began in space group Cmc2_1 with 12 atoms in the primitive cell, and ended within 0.03 Å of the higher symmetry of space group Cmcm.", "The ground state's band edges weren't searched for again with spin–orbit coupling, so its gap with that may be too wide."]}, "run_times": {"this_property": ["Our DFT code, r²SCAN single point with band energies (12 atoms, 48 k-points, bands at 50 k-points): 34 s on 4 vCPUs (Intel Xeon).", "Our DFT code, r²SCAN single point with band energies, 5 runs (12 atoms, 48 k-points): from 16 s (bands at 258 k-points) to 32 s (bands at 320 k-points) on 16 vCPUs (Intel Xeon), summing to 1.9 min.", "BoltzTraP2, band interpolation and Boltzmann transport (12 atoms, 6 bands, 759 irreducible k-points): 32 s on 4 vCPUs (AMD EPYC).", "Together these used 35 vCPU-minutes."]}}